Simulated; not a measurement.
{"formula": "Gd6CoCl10", "space_group": "P-1", "property": "band gap and magnetic moments under pressure", "method": {"name": "r²SCAN+rVV10, from cells of slightly less and more volume with the shape and atoms relaxed, at 0 K", "program": "dft", "known_error": "In our tests of r²SCAN on nine mostly stiff crystals without moments, the gap's dE/d ln V was on average 1.0 eV from the measured one and its dE/dP 7 meV per GPa, though a soft crystal's error per GPa can be many times that, and those tests say nothing of a magnet's slopes."}, "notes": ["The remaining notes are on the crystal's structure and ground state.", "Without a U, the gap in r²SCAN+rVV10 of a compound with moments on an open d shell can be several times too narrow.", "r²SCAN+rVV10 can choose the wrong magnetic order, or give one to a crystal that really has none."], "caution": "Some of these results are doubtful; see the notes after them.", "structure": {"cell": {"a": 7.076, "b": 8.819, "c": 8.661, "alpha": 110.09, "beta": 107.58, "gamma": 97.09}, "sites": [["Gd", "2i", 0.021, 0.9005, 0.6974], ["Gd", "2i", 0.1368, 0.7488, 0.0515], ["Gd", "2i", 0.3799, 0.1977, 0.1541], ["Co", "1a", 0, 0, 0], ["Cl", "2i", 0.0935, 0.8308, 0.3735], ["Cl", "2i", 0.1926, 0.6392, 0.7313], ["Cl", "2i", 0.2557, 0.4576, 0.0806], ["Cl", "2i", 0.3733, 0.2831, 0.4789], ["Cl", "2i", 0.4439, 0.0783, 0.8234]], "relaxed_in": "r²SCAN+rVV10", "starting_structure": "a calculated one from the Materials Project"}, "values": {"gap_slope_with_pressure_meV_per_GPa": -28.1, "gap_slope_with_log_volume_eV": 0.6, "least_direct_gap_slope_with_log_volume_eV": 0.49, "log_moment_slope_with_log_volume": 0.03, "hydrostatic_bulk_modulus_GPa": 21.2}, "ground_state": {"method": "r²SCAN+rVV10", "program": "dft", "energy_above_hull_meV_per_atom": 0, "band_gap_eV": 0.41, "magnetic_order": "antiferromagnetic"}, "notes_on_the_results": {"notes": ["With 2% less and more volume (steps of 0.02 in ln V), and the shape and atoms relaxed, in the same magnetic order, the pressure changes by +0.46 and −0.39 GPa, which is a bulk modulus of 21.2 GPa. Each 1% of volume changes a by 0.23%, b by 0.33% and c by 0.19%, and the angles too.", "The r²SCAN+rVV10 gap changes by −11 meV when squeezed and by +12 meV when stretched, so dE/d ln V is 0.60 eV and dE/dP is −28.1 meV per GPa.", "The least direct gap changes by −9 meV when squeezed and by +11 meV when stretched, so its dE/d ln V is 0.49 eV and its dE/dP is −22.9 meV per GPa.", "The integral of the spin density's size, which is 2.65 μB per atom, changes by −0.06% when squeezed and by +0.05% when stretched, so d ln m/d ln V is 0.03.", "A slope of under 1 eV in the volume is within the method's error, so even its sign is unsure."]}, "run_times": {"this_property": ["r²SCAN+rVV10 relaxation in a fixed cell, 11 runs (34 atoms, 48 k-points, spin-polarised): from 1.8 min (3 steps) to 3.9 min (5 steps) on 16 vCPUs, summing to 34 min.", "r²SCAN+rVV10 single point with band energies, 3 runs (34 atoms, 48 k-points, spin-polarised): from 90 s to 2.0 min (both of those: bands at 42 k-points) on 16 vCPUs (AMD EPYC), summing to 5.2 min.", "Together these used 10 vCPU-hours."]}}